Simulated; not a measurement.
{"formula": "Fe3Sn2", "space_group": "R-3m", "property": "vacancy", "of": {"defect": "Fe vacancy", "charge": 0}, "method": {"name": "r²SCAN supercell, relaxed in a fixed cell", "program": "dft", "known_error": "In 25 pure metals the vacancy's energy was 0.3 eV from the measured one on average and up to 1.1 eV off; no alloy or metallic compound was checked, and of magnetic compounds only two oxides, whose O vacancies were 0.3 and 0.9 eV too high."}, "notes": ["It is in a ferromagnetic supercell of 60 atoms that repeats every 10.5 Å.", "The values leave out spin–orbit coupling.", "The remaining notes are on the crystal's structure and ground state.", "r²SCAN puts the magnetic metals Cr, Fe and Co too low in energy beside many of their compounds, so one that has been made can seem unstable, most of all where that element is among its competing phases. r²SCAN puts grey tin, the reference for Sn, about 0.1 eV per atom too far below white tin, the metal (against the real difference in Mehl et al., arXiv:2010.07168). So a metal's formation energy can be about 0.1 eV too high for each Sn atom, as our fit to measured intermetallics also finds, with a wide scatter. That changes its energy above the hull only where elemental Sn is a competing phase.", "r²SCAN can give a metal moments that are too large, or that the real one lacks, and can choose the wrong order."], "caution": "Some of these results are doubtful; see the notes after them.", "values": {"formation_energy_with_its_atom_put_in_its_element_eV": 0.7, "the_same_with_no_atom_moved_eV": 0.91, "element_as": "ferromagnetic bcc Fe (space group Im-3m)", "change_of_net_moment_muB": -1.6}, "structure": {"cell": {"a": 5.333, "c": 20.008}, "sites": [["Fe", "18h", 0.1596, 0.8404, 0.4468], ["Sn", "6c", 0, 0, 0.1047], ["Sn", "6c", 0, 0, 0.3303]], "relaxed_in": "r²SCAN", "starting_structure": "a calculated one from the Materials Project"}, "ground_state": {"method": "r²SCAN", "program": "dft", "energy_above_hull_meV_per_atom": 70, "magnetic_order": "ferromagnetic"}, "notes_on_the_results": {"notes": ["Relaxing moves the nearest atoms: 6 Fe by 0.01 to 0.14 Å outwards; 5 Sn by 0.08 to 0.20 Å inwards.", "A learned potential (PET-OMat) gave DFT its first guess, and found no other low minimum by pushing the atoms around this vacancy.", "The crystal lies above a mixture that has elemental Fe, so Fe's chemical potential in it may be above the element's, which would raise the energy by as much.", "The remaining notes are on the crystal's structure and ground state.", "Learned potentials relaxed some other structures of this formula and put them higher, and DFT didn't calculate them, so one may still be lower."]}, "run_times": {"this_property": ["The learned potential PET-OMat, relaxations of a supercell with a vacancy (59 atoms, 1 defect position): 25 s on 16 vCPUs (Intel Xeon).", "r²SCAN relaxation in a fixed cell, 2 runs (3×3×3 k-mesh, spin-polarised, 4 steps): 5.0 min (59 atoms) and 5.7 min (60 atoms) on 16 vCPUs (AMD EPYC).", "r²SCAN single point, 2 runs (spin-polarised): 2.3 min (10 atoms, 1,080 k-points) and 3.5 min (59 atoms, 3×3×3 k-mesh) on 16 vCPUs (AMD EPYC).", "r²SCAN single point (10 atoms, 162 k-points, spin-polarised): 41 s on 4 vCPUs (AMD EPYC).", "r²SCAN single point (59 atoms, 180 k-points, spin-polarised): 15 min on 32 vCPUs (Intel Xeon).", "Together these used 13 vCPU-hours.", "Its runs, timed or not, include those on the perfect crystal, but not any shared ones behind its element's energy."]}}